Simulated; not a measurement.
{"formula": "ZrSnF6", "space_group": "P2/c", "property": "point defect", "of": {"defect": "Zr vacancy"}, "method": {"name": "r²SCAN+rVV10 supercell at one k-point, searched from several starting structures in PBEsol, corrected for its size, and set against HSE06's band edges", "program": "VASP 6.6.1, with our DFT code for the band edges and the permittivity, and pydefect 0.10.1 for the correction"}, "notes": ["Charges from +4 to −4 were calculated, in a supercell of 96 atoms whose images lie 10.3 Å apart. There, at one mean-value k-point, away from Γ, VASP relaxed 54 defect structures with PBEsol, and then, with r²SCAN+rVV10, the best at each charge that the defect held. A relaxation stops, often at its first step in the second functional, once it is predicted to gain under 4 meV more in the first or 8 meV in the second, and that gain is counted. One that runs out of steps may have up to 50 meV left. The size correction (after Kumagai and Oba) uses a static permittivity of 10 to 26 by axis.", "Only the nearest neighbours are listed, so longer bonds may be left out.", "The remaining notes are on the crystal's structure and ground state.", "The gap of a halide in r²SCAN+rVV10 is typically 25 to 35% too narrow, by our tests."], "caution": "Some of these results are doubtful; see the notes after them.", "values": {"stable_charges": null, "transition_levels": null, "formation_energy_with_fermi_level_at_valence_band_top_eV": null, "formation_energy_with_fermi_level_in_mid_gap_eV": null}, "structure": {"cell": {"a": 6.614, "b": 5.128, "c": 7.319, "beta": 120.01}, "sites": [["Zr", "2e", 0, 0.02, 0.25], ["Sn", "2f", 0.5, 0.5294, 0.25], ["F", "4g", 0.1074, 0.1955, 0.0262], ["F", "4g", 0.2351, 0.3075, 0.4157], ["F", "4g", 0.3083, 0.1689, 0.8099]], "relaxed_in": "r²SCAN+rVV10", "starting_structure": "a measured one from the Crystallography Open Database"}, "ground_state": {"method": "r²SCAN+rVV10", "program": "our DFT code", "energy_above_hull_meV_per_atom": 0, "magnetic_order": "none"}, "notes_on_the_results": {"notes": ["The band edges are HSE06's, by our DFT code, 5.0 eV apart. Aligned by the mean electrostatic potential, HSE06's valence-band top lies 0.45 eV below r²SCAN+rVV10's, and its conduction-band bottom 0.35 eV above r²SCAN+rVV10's, whose gap is 4.23 eV with the supercell's settings. These values leave out spin–orbit coupling, which narrows the ground state's gap by 0.04 eV. Unless it is said below, a deep level stays put while those edges move, so its depth changes by that edge's shift.", "The defect's levels aren't settled, since at a charge of +4 and 0 the whole cell rearranged.", "The study goes on without counting those runs of the defect, so none of the numbers below is settled. That leaves no calculated state at a charge of +4, though one there may be stable. It may lie far lower, so any formation energy below may be far too high, and any charge beyond those that were calculated is a guess. As the Fermi level rises through the gap, the defect's charge goes from +2 to −2, then −3, then −4. (+2/−2) isn't settled: at a charge of +1, its electron might trap itself in so polar a crystal, and no distortion that would trap it was calculated. Whatever that state's energy, the charges +2 and 0 cross 1.98 eV above the valence-band top and 3.05 eV below the conduction-band bottom. The charge of +2 may not be stable at all, since the state at a charge of −1 may lie lower. The charge of −2 may not be stable at all, since the state at a charge of +1 may lie lower. (−2/−3) isn't settled: it comes out 1.67 eV above the valence-band top and 3.36 eV below the conduction-band bottom, but would move towards the trapped hole's level by as much as that one is too deep. The crossing (−2/−4) doesn't depend on that, and lies 1.89 eV above the valence-band top. (−3/−4) lies 2.10 eV above the valence-band top and 2.93 eV below the conduction-band bottom: its hole traps itself on a single Sn (one with 4 F neighbours). That comes from the closed shell's own orbital, counted from the band edge, which avoids the self-interaction that spreads such a carrier. This level moves with that edge, so HSE06's shift is no part of its depth.", "At a charge of −4, its 8 nearest F (at first 2.04 to 2.27 Å away) move about 0.3 Å outwards. At a charge of −2, one F atom nearby moves 2.5 Å, and then has 1 Zr at 1.93 Å, while one other F atom moves 2.4 Å away from the site. At a charge of +2, one F atom nearby moves 2.3 Å away from the site, and then has 1 Sn at 1.90 Å, while 5 other F atoms move 1.3 to 2.2 Å. At a charge of −3 the defect has the trapped hole. 56% of its orbital is on one Sn, with 16% in all on two F nearby. The Sn's 4 bonds to F, of 2.19 to 2.42 Å, change by between −0.16 and +0.04 Å. The Sn moves 0.23 Å relative to those neighbours.", "Formation energy, not settled: 2.83 eV with the Fermi level in mid-gap (2.75 eV at the valence-band top and −7.22 eV at the conduction-band bottom), under the conditions of growth that favour the defect most, with a chemical potential, counted from the element at 0 K, of −7.08 eV for Zr, in equilibrium with solid ZrF₄ from the Materials Project and solid Sn₃F₈ from the Materials Project. Under the conditions that favour it least, it costs 1.37 eV more. Where the energy is below zero, the defect would form until it had moved the Fermi level.", "At a charge of −3 the defect can capture an electron from the conduction-band bottom, which frees 2.93 eV. Its luminescence isn't settled, since its levels aren't, so these numbers are only for information. The atoms then move, by 5.3 amu^½ Å in mass-weighted distance, and give 1.68 eV to phonons, so the emission peaks at 1.25 eV. Of that relaxation, 0.50 eV is the correction for the cell's size, mostly for the ions' polarisation beyond it. The motion and its forces are only those within the cell. By the forces that set off that motion, the phonons' mean energy is 55 meV, and so the Huang–Rhys factor is 31. That makes the band 0.71 eV wide at half its height in the cold, and 0.81 eV at 300 K. The two states' parabolas cross 0.23 eV up, which is the classical barrier to capture without light. Any error in HSE06's gap passes into these energies.", "At a charge of +4, +2, 0 and −2 at least one starting structure didn't settle, or rearranged the whole cell, and is left out. At a charge of −2 or above, the vacancy's holes can bond the anions around it in many ways. So further starting structures brought those anions together, or moved one towards the empty site. The most promising new structures, if any, were also relaxed in r²SCAN+rVV10, and count where it finds them clearly lower. A still lower one isn't ruled out.", "These further numbers aren't settled. States at a charge of +1 and −1 aren't counted, since this method can't put a further, loosely held hole on the same footing as the trapped first one. States at a charge of +4 and 0 aren't counted, since the whole cell rearranged. If they are counted, then by r²SCAN+rVV10's own states, at +4, +3, +2, +1, 0, −1, −2, −3 and −4, without the trapped one, the metastable (−1/−2) lies 1.20 eV above the valence-band top, (+4/0) lies 1.41 eV above the valence-band top, (0/−2) lies 1.79 eV above the valence-band top and the metastable (+2/+1) lies 2.14 eV above the valence-band top.", "The remaining notes are on the crystal's structure and ground state.", "Only estimates put some other structures of this formula higher, so one may still be lower. They rest partly on a stored DFT result in our DFT code's r²SCAN, shifted by a fit to the scale of our DFT code's r²SCAN+rVV10, and partly on a structure that a learned potential relaxed, and DFT didn't."], "on_the_method": {"known_error": "This sort of defect wasn't checked systematically, but donors' levels deeper than 0.1 eV were 0.4 eV from measured ones on average, and anion vacancies' 0.6 eV; formation energies were 0.5 eV off for Schottky and Frenkel pairs, nearly all in halides, and a like calculation of neutral oxygen vacancies was 0.8 eV off."}}, "run_times": {"this_property": ["Our DFT code, r²SCAN single point (16 atoms, 48 k-points): 8 s on 4 vCPUs (AMD EPYC).", "Our DFT code, r²SCAN single point (16 atoms, 180 k-points): 6 s on 16 vCPUs (AMD EPYC).", "Our DFT code, r²SCAN single point with band energies (16 atoms, 48 k-points, bands at 103 k-points): 12 s on 16 vCPUs (Intel Xeon).", "Our DFT code, r²SCAN single point with band energies, 2 runs (16 atoms, 48 k-points): 11 s (bands at 18 k-points) and 12 s (bands at 33 k-points) on 4 vCPUs (AMD EPYC).", "Our DFT code, HSE06 single point with band energies (16 atoms, 30 k-points, bands at 2 k-points): 53 s on 16 vCPUs (AMD EPYC).", "Our DFT code, r²SCAN single point with band energies (16 atoms, 96 k-points, bands at 4 k-points): 9 s on 4 vCPUs (AMD EPYC).", "Our DFT code, r²SCAN DFPT Γ-point phonons, permittivity and Born charges with their ground state (16 atoms, 48 k-points, further k-points of its own for the field's response): 30 s on 16 vCPUs (AMD EPYC).", "pydefect, finite-size charge corrections, 65 runs: 2 to 5 s each on 4 vCPUs, summing to 2.4 min.", "Its runs, timed or not, include those on the perfect crystal, and any on an element, but not those behind its hull of competing phases."]}}